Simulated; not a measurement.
{"formula": "Ta2CTe2", "space_group": "R-3m", "property": "relaxed structure and formation energy", "method": {"name": "r²SCAN+rVV10", "program": "dft", "known_error": "On layered crystals in our tests, it missed measured formation enthalpies by 0.08 eV per atom and volumes by 1.9% on average. Its competing phases and elements may have used any of our builds. Put on one zero, their energies agreed within 0.13 meV per atom in nine of ten, but about one magnetic run in fifty ended in another state."}, "notes": ["A learned potential took the relaxation's first steps, and DFT finished it. No distortion of lower symmetry was looked for, except any that an order of spins or orbitals brings, so the crystal may be unstable against one.", "The values with spin–orbit coupling rest on a further run, with no atom moved. All the others leave it out.", "The hull is built from a list of measured and predicted phases of these elements, in the same method. Most of those were relaxed by a learned potential and then loosely by DFT, which in a few left the potential's cell as it was.", "In our tests the cohesive energies of 22 transition metals missed by 0.4 eV per atom on average, and a compound carries its elements' errors in proportion.", "The states at the Fermi level are averaged over about 0.1 eV.", "The formation energy is relative to bcc Ta, graphite and trigonal Te."], "structure": {"cell": {"a": 3.42, "c": 29.803}, "sites": [["Ta", "6c", 0, 0, 0.3701], ["C", "3a", 0, 0, 0], ["Te", "6c", 0, 0, 0.2292]], "relaxed_in": "r²SCAN+rVV10", "before_relaxation": {"source": "a guess, made by putting other elements into another crystal's structure, and relaxing or resizing it with learned potentials", "space_group": "R-3m", "cell": {"a": 3.424, "c": 29.843}, "sites": [["Ta", "6c", 0, 0, 0.3699], ["C", "3a", 0, 0, 0], ["Te", "6c", 0, 0, 0.2285]]}}, "values": {"formation_energy_eV_per_atom": -0.549, "energy_above_hull_meV_per_atom": 9, "cohesive_energy_eV_per_atom": 6.43, "band_gap_eV": 0.0, "states_at_fermi_level_per_eV_per_atom": 0.21, "unenhanced_sommerfeld_coefficient_mJ_per_K2_per_mol_of_atoms": 0.5, "density_g_per_cm3": 10.38, "volume_Å3_per_atom": 20.13, "magnetic_order": "none", "formation_energy_with_spin_orbit_eV_per_atom": -0.543, "band_gap_with_spin_orbit_eV": 0.0, "states_at_fermi_level_with_spin_orbit_per_eV_per_atom": 0.22, "dimensions_of_bonding": 2, "is_polar": false, "nearest_neighbours_Å": {"Ta–C": 2.26, "Ta–Te": 2.81}, "neighbours": {"Ta": "3 C at 2.26 Å, 3 Te at 2.81 Å and 3 Ta at 2.95 Å [TaC₃Te₃ octahedron, angles 75 to 98°]", "C": "6 Ta at 2.26 Å", "Te": "3 Ta at 2.81 Å"}, "lowest_mixture_of_other_formulas": [{"formula": "Ta4CTe8", "space_group": "Pbam", "share_of_atoms": 0.433, "formation_energy_eV_per_atom": -0.446, "structure_is_by_analogy": true}, {"formula": "Ta6C5", "space_group": "P3_112", "share_of_atoms": 0.367, "formation_energy_eV_per_atom": -0.744, "structure_is_by_analogy": true}, {"formula": "TaTe2", "space_group": "C2/m", "share_of_atoms": 0.2, "formation_energy_eV_per_atom": -0.428, "structure_is_from": "the Materials Project"}], "energy_above_that_mixture_meV_per_atom": 2}, "notes_on_the_results": {"notes": ["Through its 3 C and 3 Te, Ta shares edges with 9 Ta, and corners with 3 Ta (Ta–C–Ta 180°).", "The strongest bonds, judged by their lengths, form layers, and the shortest contact between those is Te–Te at 4.22 Å.", "The crystal lies 9 meV per atom above another structure of this formula, one built by analogy with a form of Ta₂CS₂, in space group P-3m1. That structure has a formation energy of −0.558 eV per atom and 19.7 Å³ per atom, and is listed with 5 atoms in its primitive cell. On its own mesh of k-points, that structure's gap is zero in r²SCAN+rVV10.", "The relaxed crystal is itself among the listed phases, one built by analogy with a form of Ta₂CS₂.", "No lower state came from starting with parallel spins.", "It has no gap, as the valence and conduction bands overlap, by at least 0.54 eV.", "With spin–orbit coupling it has no gap, as the valence and conduction bands overlap by at least 0.55 eV. Without it there is none, as they overlap by at least 0.54 eV. The two overlaps come from different k-points, so a change in them needn't all be the coupling's."]}, "run_times": {"relaxation_and_ground_state": ["The learned potential PET-MAD, first guess at the structure, which DFT may not use (5 atoms): 7 s on 4 vCPUs (AMD EPYC).", "r²SCAN+rVV10 single point, 4 runs (5 atoms): from 5 s (432 k-points, light settings) to 9 s (432 k-points, spin-polarised, light settings) on 4 vCPUs (AMD EPYC), summing to 29 s.", "r²SCAN+rVV10 relaxation (5 atoms, 432 k-points, 7 steps): 14 s on 4 vCPUs (AMD EPYC).", "r²SCAN+rVV10 relaxation (5 atoms, 1,024 k-points, 6 steps): 14 s on 16 vCPUs (AMD EPYC).", "r²SCAN+rVV10 single point with band energies, 2 runs (5 atoms, 432 k-points): 7 s (bands at 267 k-points) and 9 s (bands at 766 k-points) on 16 vCPUs (AMD EPYC).", "r²SCAN+rVV10 single point with band energies (5 atoms, 432 k-points, bands at 18 k-points): 8 s on 4 vCPUs (AMD EPYC).", "r²SCAN+rVV10 single point with density of states (5 atoms, 196 k-points, 1,568-point k-mesh for the density of states): 12 s on 4 vCPUs (AMD EPYC).", "r²SCAN+rVV10+SOC single point with density of states (5 atoms, 196 k-points, 1,568-point k-mesh for the density of states): 12 s on 16 vCPUs (AMD EPYC).", "r²SCAN+rVV10+SOC single point with band energies (5 atoms, 196 k-points, bands at 11 k-points): 11 s on 4 vCPUs (AMD EPYC).", "Together these used 17 vCPU-minutes."]}}